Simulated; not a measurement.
{"material": "amorphous SiO₂/largely crystalline HfO₂ with an oxide layer of 50% Be and 50% Tm", "family": "dipole layers between amorphous silica and largely crystalline hafnia", "design": {"dopant": "Be", "codopant": "Tm", "share": 50}, "added_cations_1e14_per_cm2": {"Be": 3.63, "Tm": 3.63}, "method": "Learned potentials made this structure. NEP89 quenched the two films, and PET-MAD relaxed them, and then, with every mass set to 25 u, melted the middle of the stack at 5000 K, held it at 3200 K for 4.5 ps, cooled it to 1400 K in 9 ps and then to 100 K, and relaxed it. r²SCAN in our DFT code at 500 eV (PAW, Γ point, dipole correction) then relaxed it for up to 12 steps, towards 0.12 eV/Å. Atoms tagged 0 stayed where the potentials put them, and those tagged 2 moved as one body. The undoped stacks' and crystalline oxides' values were calculated beforehand in our DFT code, with the same PAW files. A threshold shift is the vacuum step of a blank, which is the same stack with a layer of HfO₂, less this stack's. The learned potential is poor for open 4f shells, so it melted Lu in place of Tm, and only the DFT relaxation tells the two apart. There Tm is trivalent, with its 4f electrons held in the core, so their levels are left out of the gap.", "check_against_measurements": "This method missed its check: for six elements, differences between mean shifts were 0.32 V off, where 0.25 was allowed and predicting no change gives 0.44. That supports a large change's direction, and not its size. The other quantities are unchecked. No measured shift was compared for Be. No measured shift was compared for Tm.", "limits": "There is no silicon channel, gate metal or fixed charge, and the layer was put at the interface by hand. The potentials have no explicit long-range electrostatics. PET-MAD's energies favour large dipoles more than r²SCAN's do, so it probably exaggerates differences between layers. The slab's free faces can set its gap. The melt's height is fixed by an assumed volume for each oxide, which the added thickness mostly repeats.", "note": "This is one small glass. Its step scatters from glass to glass by 0.6 to 1.2 V, depending on the layer, so only the mean of many is a prediction. A state's shares are as our DFT code divides it among the atoms, and another division would give other shares.", "caution": "Some of these results are doubtful; see the notes after them.", "zero_of_the_shifts": "The blank only adds HfO₂ to HfO₂, which should shift nothing, yet its vacuum step lies 0.26 ± 0.05 V from that of the stack with no layer, for an unknown cause. So the zero of these shifts is unsure by about that much, and those from the blank were mostly more negative than the measured ones. This layer's mean shift is negative from the blank and positive from the stack with no layer, so the calculation doesn't show which way it moves a threshold.", "threshold_shift_of_all_cells_V": {"mean": -0.06, "standard_error": 0.083, "cells": 127, "mean_from_the_stack_with_no_layer": 0.203}, "r2SCAN": {"vacuum_step_hafnia_less_silica_eV": -1.929, "slab_gap_eV": 4.375, "highest_filled_state_shares": {"O": 0.95, "Si": 0.03, "Hf": 0.0, "Tm": 0.01, "Be": 0.0}, "lowest_empty_state_shares": {"O": 0.45, "Si": 0.0, "Hf": 0.53, "Tm": 0.01, "Be": 0.01}, "threshold_shift_V": 0.337, "largest_force_left_eV_per_angstrom": 1.056, "dopants": {"Be": {"effective_coordination_number": 3.45, "oxygen_bond_angstrom": 1.632, "share_of_its_oxygens_on_Si": 0.29, "share_of_its_oxygens_on_Hf": 0.64}, "Tm": {"effective_coordination_number": 4.85, "oxygen_bond_angstrom": 2.195, "share_of_its_oxygens_on_Si": 0.53, "share_of_its_oxygens_on_Hf": 0.47}}, "Si_O_Si_bridges": 42, "oxygens_on_one_Si": 12, "O_O_bonds": 0}, "structure_from_the_learned_potentials": {"cell_angstrom": [10.5, 10.5, 28.0], "elements": "O O O Si O O Si O O Si Si Si O O Si Si O Si O Si O Si Si Si O O Si O Si O O O Si Si O O Si O O Si O O Si O O O O O O O O O O Si O Si Si O O Si O O O O O O O O Si O O O O O O O Hf Hf Hf Hf Hf Hf O Hf O Hf O O O O Hf O Hf O O O Hf O O Hf O O O O O O Hf Hf O O O O Hf Hf O O O O O O O O O O Hf O O O O O Hf Hf Hf Hf O Hf O Hf O O O O O Hf Tm O O Tm Tm Tm O Be Be Be O Be O O O O O O", "tags": "100100001000001110111101111100100010100001000010111100110001100001110101211222212111111212221122221122111111212121212111212221212211222212121221111111111111111111", "positions_angstrom": [[0.548, 2.057, 16.724], [1.394, 6.51, 7.388], [8.62, 4.161, 5.131], [3.625, 7.975, 13.011], [8.257, 10.079, 8.67], [5.277, 7.773, 5.603], [3.845, 8.242, 6.17], [9.301, 0.424, 6.569], [4.96, 8.396, 10.012], [4.896, 7.31, 8.881], [1.675, 0.043, 8.756], [8.517, 4.153, 8.259], [9.757, 8.275, 7.302], [2.667, 0.768, 7.719], [7.92, 10.498, 10.23], [7.082, 2.613, 11.138], [5.719, 2.013, 11.917], [6.628, 7.547, 6.456], [4.346, 5.974, 9.613], [2.396, 2.284, 13.466], [4.023, 2.137, 9.815], [5.592, 7.898, 15.44], [4.367, 3.67, 6.174], [5.424, 9.244, 11.268], [8.718, 9.507, 11.246], [9.94, 5.61, 11.925], [9.385, 6.106, 10.455], [8.671, 7.715, 13.34], [2.022, 5.938, 6.006], [6.277, 7.185, 8.023], [6.3, 10.378, 10.493], [3.202, 4.806, 6.039], [3.911, 0.792, 6.709], [8.727, 9.536, 7.22], [6.457, 2.808, 9.58], [3.847, 7.892, 7.774], [8.049, 8.207, 11.959], [3.892, 2.138, 5.751], [4.679, 3.568, 7.763], [0.535, 7.675, 8.109], [0.061, 2.708, 6.3], [7.591, 3.827, 12.03], [7.195, 4.681, 5.801], [7.486, 8.92, 6.389], [1.434, 8.998, 8.352], [0.747, 5.16, 5.289], [6.488, 8.55, 12.276], [3.81, 9.864, 5.928], [10.424, 6.96, 9.496], [8.233, 1.476, 10.852], [6.644, 6.675, 15.172], [2.962, 2.119, 11.936], [7.202, 4.192, 7.339], [10.064, 4.243, 5.95], [8.099, 7.037, 10.85], [3.821, 5.622, 11.126], [5.148, 2.332, 8.691], [7.341, 6.294, 5.74], [0.371, 0.977, 8.555], [4.374, 2.649, 11.297], [1.98, 0.123, 10.339], [2.702, 7.331, 5.416], [9.688, 4.899, 7.402], [8.979, 2.593, 8.375], [5.714, 4.137, 5.323], [2.263, 5.377, 11.329], [4.555, 4.223, 11.538], [8.632, 4.889, 9.67], [9.943, 1.676, 7.424], [4.347, 6.748, 12.186], [5.21, 1.019, 7.705], [1.441, 0.942, 13.252], [9.954, 0.811, 22.869], [1.323, 3.446, 13.808], [8.07, 1.845, 16.842], [1.204, 3.204, 20.853], [2.957, 4.621, 21.334], [1.204, 1.959, 22.441], [8.21, 7.203, 22.444], [9.878, 5.668, 17.23], [6.456, 4.622, 21.334], [8.184, 2.988, 18.728], [3.67, 2.277, 14.413], [8.232, 8.336, 18.794], [3.378, 5.179, 15.136], [4.709, 3.615, 15.448], [8.169, 7.026, 17.236], [8.216, 8.453, 20.862], [6.484, 9.222, 15.743], [1.206, 5.732, 21.054], [9.957, 9.868, 21.347], [1.208, 8.453, 20.861], [1.214, 3.126, 18.602], [10.167, 7.145, 18.625], [9.96, 8.5, 22.824], [2.956, 8.502, 22.817], [8.205, 1.956, 22.439], [2.954, 3.254, 22.809], [5.152, 2.182, 16.841], [6.483, 5.772, 17.496], [9.955, 3.252, 22.814], [4.705, 0.483, 21.05], [10.03, 9.597, 19.199], [2.96, 9.626, 19.314], [6.464, 9.617, 19.144], [10.238, 9.747, 15.632], [4.685, 8.432, 18.736], [2.865, 6.051, 16.835], [4.707, 5.736, 21.046], [8.158, 4.416, 17.141], [6.453, 3.253, 22.805], [2.926, 4.187, 19.231], [2.954, 9.87, 21.343], [6.379, 0.459, 17.411], [2.96, 6.059, 22.862], [6.478, 4.385, 19.109], [8.208, 0.48, 21.055], [9.925, 4.352, 19.065], [1.288, 4.811, 17.241], [4.636, 4.682, 17.303], [2.955, 0.813, 22.865], [9.699, 6.132, 15.292], [1.203, 0.481, 21.056], [4.703, 3.209, 20.851], [6.455, 9.87, 21.343], [6.454, 1.796, 18.963], [6.457, 6.059, 22.862], [4.358, 8.121, 14.458], [8.211, 3.204, 20.853], [8.208, 5.732, 21.05], [10.008, 0.429, 17.543], [4.616, 3.036, 18.703], [4.704, 1.959, 22.435], [4.708, 7.206, 22.441], [9.956, 6.058, 22.867], [9.957, 4.619, 21.339], [1.522, 7.625, 16.584], [1.207, 7.204, 22.445], [2.897, 1.777, 18.46], [6.458, 8.501, 22.814], [3.022, 7.124, 18.69], [4.706, 8.458, 20.858], [6.453, 0.813, 22.863], [1.337, 8.327, 18.74], [8.154, 5.048, 13.649], [4.862, 7.312, 16.857], [6.38, 7.118, 18.953], [1.224, 5.694, 13.055], [10.468, 1.959, 14.713], [8.575, 8.188, 15.356], [9.902, 1.831, 18.987], [1.05, 9.083, 16.153], [2.027, 0.705, 11.692], [3.022, 0.216, 18.088], [8.256, 9.821, 17.412], [7.91, 3.249, 15.835], [1.47, 10.0, 17.418], [2.086, 7.635, 13.246], [6.597, 3.937, 15.093], [8.993, 3.35, 14.688], [4.485, 10.118, 17.529], [4.07, 9.385, 12.195]]}, "structure_after_r2SCAN": {"cell_angstrom": [10.5, 10.5, 28.0], "elements": "O O O Si O O Si O O Si Si Si O O Si Si O Si O Si O Si Si Si O O Si O Si O O O Si Si O O Si O O Si O O Si O O O O O O O O O O Si O Si Si O O Si O O O O O O O O Si O O O O O O O Hf Hf Hf Hf Hf Hf O Hf O Hf O O O O Hf O Hf O O O Hf O O Hf O O O O O O Hf Hf O O O O Hf Hf O O O O O O O O O O Hf O O O O O Hf Hf Hf Hf O Hf O Hf O O O O O Hf Tm O O Tm Tm Tm O Be Be Be O Be O O O O O O", "tags": "100100001000001110111101111100100010100001000010111100110001100001110101211222212111111212221122221122111111212121212111212221212211222212121221111111111111111111", "positions_angstrom": [[1.128, 1.288, 16.335], [1.394, 6.51, 7.388], [8.62, 4.161, 5.131], [3.824, 7.892, 13.226], [8.257, 10.079, 8.67], [5.277, 7.773, 5.603], [3.845, 8.242, 6.17], [9.301, 0.424, 6.569], [5.051, 8.317, 10.096], [4.896, 7.31, 8.881], [1.675, 0.043, 8.756], [8.517, 4.153, 8.259], [9.757, 8.275, 7.302], [2.667, 0.768, 7.719], [7.926, 10.535, 10.196], [6.998, 2.57, 11.085], [5.636, 2.02, 11.912], [6.628, 7.547, 6.456], [4.345, 5.977, 9.614], [2.476, 2.166, 13.493], [4.004, 2.126, 9.79], [6.183, 7.433, 15.099], [4.367, 3.67, 6.174], [5.57, 9.152, 11.351], [8.877, 9.605, 11.102], [10.02, 5.486, 11.875], [9.465, 6.063, 10.431], [9.357, 8.003, 13.028], [2.022, 5.938, 6.006], [6.277, 7.185, 8.023], [6.333, 10.352, 10.552], [3.202, 4.806, 6.039], [3.911, 0.792, 6.709], [8.727, 9.536, 7.22], [6.452, 2.79, 9.545], [3.847, 7.892, 7.774], [8.34, 8.292, 11.868], [3.892, 2.138, 5.751], [4.679, 3.568, 7.763], [0.535, 7.675, 8.109], [0.061, 2.708, 6.3], [7.443, 3.828, 11.907], [7.195, 4.681, 5.801], [7.486, 8.92, 6.389], [1.434, 8.998, 8.352], [0.747, 5.16, 5.289], [6.769, 8.549, 12.285], [3.81, 9.864, 5.928], [10.49, 6.93, 9.495], [8.206, 1.51, 10.841], [7.229, 6.543, 14.273], [2.875, 2.167, 11.893], [7.202, 4.192, 7.339], [10.064, 4.243, 5.95], [8.236, 7.036, 10.86], [3.791, 5.664, 11.119], [5.148, 2.332, 8.691], [7.341, 6.294, 5.74], [0.371, 0.977, 8.555], [4.295, 2.663, 11.262], [2.016, 0.096, 10.318], [2.702, 7.331, 5.416], [9.688, 4.899, 7.402], [8.979, 2.593, 8.375], [5.714, 4.137, 5.323], [2.224, 5.622, 11.342], [4.452, 4.23, 11.51], [8.649, 4.876, 9.673], [9.943, 1.676, 7.424], [4.356, 6.704, 12.245], [5.21, 1.019, 7.705], [1.506, 0.828, 13.16], [10.6, 0.062, 22.464], [1.445, 3.329, 13.871], [8.57, 1.397, 16.193], [1.851, 2.455, 20.448], [3.604, 3.872, 20.929], [1.851, 1.21, 22.036], [8.857, 6.454, 22.039], [10.526, 5.157, 16.794], [7.103, 3.873, 20.928], [8.876, 2.244, 18.337], [3.832, 1.908, 14.264], [8.846, 7.658, 18.388], [3.946, 4.586, 15.084], [5.235, 3.075, 15.154], [8.658, 6.398, 16.791], [8.862, 7.704, 20.456], [7.091, 8.752, 15.459], [1.853, 4.983, 20.649], [10.604, 9.118, 20.942], [1.854, 7.704, 20.456], [1.696, 2.326, 18.218], [10.671, 6.434, 18.345], [10.607, 7.751, 22.418], [3.602, 7.752, 22.412], [8.852, 1.207, 22.034], [3.601, 2.505, 22.404], [5.73, 1.499, 16.397], [7.127, 4.992, 17.261], [10.602, 2.503, 22.409], [5.352, -0.266, 20.645], [10.802, 8.866, 18.784], [3.59, 8.879, 18.915], [7.144, 8.923, 18.734], [10.954, 8.8, 15.396], [5.405, 7.725, 18.343], [3.376, 4.936, 16.966], [5.354, 4.987, 20.641], [8.91, 3.812, 16.893], [7.1, 2.504, 22.4], [3.461, 3.556, 18.704], [3.6, 9.121, 20.938], [7.026, -0.175, 16.946], [3.607, 5.31, 22.457], [7.154, 3.646, 18.79], [8.854, -0.27, 20.65], [10.571, 3.61, 18.766], [1.685, 3.892, 16.81], [5.255, 3.902, 17.104], [3.602, 0.064, 22.46], [10.21, 5.758, 14.858], [1.85, -0.268, 20.651], [5.35, 2.46, 20.445], [7.102, 9.121, 20.937], [7.092, 1.114, 18.546], [7.104, 5.31, 22.456], [4.764, 7.902, 14.535], [8.858, 2.455, 20.448], [8.855, 4.983, 20.645], [10.93, -0.5, 17.057], [5.204, 2.187, 18.316], [5.351, 1.21, 22.03], [5.355, 6.456, 22.035], [10.603, 5.308, 22.461], [10.604, 3.87, 20.933], [1.94, 6.513, 16.435], [1.854, 6.455, 22.04], [3.493, 1.003, 18.099], [7.105, 7.752, 22.409], [3.748, 6.42, 18.365], [5.353, 7.709, 20.453], [7.1, 0.064, 22.458], [1.99, 7.565, 18.336], [8.416, 4.896, 13.356], [5.773, 6.609, 16.512], [7.055, 6.397, 18.718], [1.246, 5.643, 13.174], [10.502, 1.604, 14.54], [9.114, 7.793, 15.042], [10.5, 1.037, 18.511], [1.839, 7.973, 15.468], [2.003, 0.738, 11.617], [3.697, -0.58, 17.665], [8.976, 9.257, 17.04], [8.343, 2.968, 15.555], [2.329, 9.057, 16.872], [2.336, 7.602, 13.921], [7.048, 3.931, 15.222], [9.206, 3.111, 14.268], [5.174, 9.46, 17.197], [4.254, 9.259, 12.36]]}, "notes_on_the_results": {"known_limit": "Where our DFT code holds a lanthanide's 4f shell in the core, it uses pslibrary's PAW files with an added f projector. That projector was set by agreement with VASP, so a repeat in VASP isn't wholly independent. "}, "run_times": ["melt and quench of 2 cells with the learned potential PET-MAD, 64 runs (162 atoms): 2,083 to 5,245 s each on 4 vCPUs (AMD EPYC, Intel Xeon).", "r²SCAN relaxation in our DFT code, 128 runs (162 atoms): 116 to 1,040 s each on 16 vCPUs (AMD EPYC, Intel Xeon).", "HSE06 single point in our DFT code, 4 runs (162 atoms): 441 to 1,067 s each on 16 vCPUs (AMD EPYC, Intel Xeon)."]}